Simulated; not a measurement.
{"title": "Selective deposition: the packing of a layer of Hacac [acetylacetone (enol)] on a disordered RuO₂ layer on Ru(0001), with 3.8 OH per nm² (a model of ruthenium's native oxide)", "series": [{"series": "Selective deposition: a layer of Hacac [acetylacetone (enol)] on each surface", "what_changes": "the surface"}, {"series": "Selective deposition: a layer of each inhibitor on a disordered RuO₂ layer on Ru(0001), with 3.8 OH per nm² (a model of ruthenium's native oxide)", "what_changes": "the inhibitor"}], "layer": "a layer of C₅H₇O₂ from Hacac, held by O–Ru bonds, in place of some of the face's OH", "equation": "Hacac + OH* → C₅H₇O₂* + H₂O", "notation": "A star marks what is bound to the surface.", "method": {"slab": "The slab has 3 atomic layers of the metal, of which the lowest is held at the bulk's places, under 16 formula units of RuO₂ that a learned potential cooled from 1400 K. r²SCAN+rVV10 chose the places of three split water molecules, and then relaxed shaken forms and the potential's annealed ones, until 60 further shakes gained under 0.02 eV. For this record DFT relaxed all but the 25 held atoms of the slab's 132 (Ru₉₁H₆O₃₅), in a periodic cell of 13.49 by 13.49 Å at 120° (1.57 nm²) that is 27.5 Å high.", "dft": "Plane-wave PAW DFT, with a cutoff of 540 eV (around which the plane waves fade out), the single k-point (0.25, 0.25), Gaussian smearing of 0.2 eV and a dipole correction. Each gas is one molecule in a box, at the same cutoff. Structures were converged on r²SCAN+rVV10's own forces, nearly always to 0.04 eV/Å, and to 0.1 unless a doubt says otherwise, by our optimiser, in which a learned potential only chooses the next point. Each energy is then a single point with a search for lower electronic states, magnetic ones included. The values in optB88-vdW, rev-vdW-DF2 and RPBE are such single points on r²SCAN+rVV10's structures, and not those methods' own minima or saddles. RPBE has no dispersion term, so can put a state that dispersion binds, as it does a large adsorbed molecule, far too high.", "form": "Its form is the product of a first reaction on the clean face: condensation of its O–H with the face's O–H group. Our rule on r²SCAN+rVV10's rates picked it as the likeliest to last, of the forms that were calculated.", "search": "Molecules were added one at a time, from 405 starts in all, which the potential PET-MAD (PET-MAD-S 1.6, learned from r²SCAN without spin), with D3(BJ) added, relaxed and ranked. In that search each took the lowest site that was left, and the earlier ones kept theirs, though DFT may have preferred other sites at each coverage. The best were also annealed from 450 K with a second learned potential. At each listed coverage DFT took a few steps from the best few of each search, and relaxed the lowest. A lower packing may exist.", "warnings": "The optimiser's points go through the program's interface for dynamics, which can warn of a trajectory's energy whenever the search jumps to an unrelated structure. A real change of electronic state at a given structure shows against its single point, and is then listed as a doubt."}, "known_errors": ["This method's transition states missed our check against measurements: r²SCAN+rVV10 put 18 of 19, mostly of small molecules on silicon and metals, lower against the gas than experiments do, and was off by 0.38 eV on average (76% of their mean size, or 3.7 decades in a rate at 250 °C), and rev-vdW-DF2 by 0.30 eV (59%). A second check judged r²SCAN+rVV10's mean errors by pass marks that we fixed beforehand. Its measurements are mostly of small molecules, and its desorptions mostly of weakly bound ones, near 200 K. The 55 free-energy barriers to desorption from metals were 22% off, mostly too high, which passes, but is no better than guessing one value for all (rev-vdW-DF2 was 30% off, mostly too low, and misses). Without Au and Ag r²SCAN+rVV10's error is 32%, which would miss. The 31 on bare oxides and graphite were 18% off, which passes (rev-vdW-DF2 was 29% off, and misses). The 20 prefactors of desorption were 1.5 decades off, mostly too high, which only just passes, but is no better than guessing one value for all. The 16 free-energy barriers to a first reaction on metals were 26% off, mostly too low, which misses (rev-vdW-DF2 was 26% off, mostly too low, and misses). The 14 free-energy barriers to a layer's decomposition on metals were 51% off, mostly too high, which misses, and is no better than guessing one value for all (rev-vdW-DF2 was 50% off, and misses). The worst was four times too high, in a perfect layer that left its fragments no free site, and 3 more layers gave no value. The 10 chances that a precursor reacts at a collision were 4.2 decades off, too high in 8, which misses, and is no better than guessing one value for all (rev-vdW-DF2 was 4.0 decades off, too high in 8, and misses). About half of those references are our estimates from the dose that saturates a face, whereas the calculation is for its best site. The 12 chances that H₂ or CH₄ reacts at a collision with a metal were 1.6 decades off, too high in 12, which passes (rev-vdW-DF2 was 1.0 decades off, too high in 10, and passes). The 43 full layers' densities were 27% off, which misses. On metals the outcome was right for 42 of 43 molecules that react on heating, and 18 of 27 that leave whole, which misses. Another 5 of its slowest cases hadn't ended. No rate was checked for a precursor of Mo, Ru or Hf, on a native oxide, or for any precursor on a layer.", "Of 30 random early layers that were searched again, twice as hard and from another seed, 28 (nine on conductors) were compared in r²SCAN+rVV10, as the other two had since been given another form. The full layer's count changed in 10 (36%), by one molecule in seven and by two in three, so its density is rough. At the same coverage the mean energy of adding moved by 0.05 eV on average (4% of its mean size), either way. The first molecule's moved by over 0.1 eV in five, and by 0.69 eV (32%) at most.", "This is one patch of 1.6 nm², whose sites differ from each other and from other patches', and it has many forms of much the same energy. Its thickness and oxygen content were set, and not calculated. In r²SCAN+rVV10 some of its Ru have weak moments, which weren't checked against a measurement.", "Every molecule takes one form, that of the first on the clean face, and counts only if it lies about as close to the face as that. Later reactions, such as further bonds to the face or cross-links, are left out, as are the barriers to adding each molecule. The cell holds a whole number of molecules, so the density comes in steps of 0.63 per nm². A real layer has disorder and gaps that so small a cell can't show.", "Energies are electronic ones, extrapolated to no smearing, with no zero-point, thermal or entropy terms and no spin–orbit coupling. They hold for this slab and coverage, and the slab's size wasn't varied for this case.", "These are calculated steps on ideal slabs, and no forecast of whether or where a film grows, even where the methods agree. A rule that we built on such steps called 22 of 50 published cases of selective deposition rightly (44%), where always saying “no selectivity” gets 25."], "doubts": ["Some of these results are doubtful; see the notes after them."], "coverages": {"about": "An energy of adding is the equation's, for each molecule that was added since the row before, and is negative where that is favourable. Heights are those of each molecule's top atom above the clean face's four highest heavy atoms. The hidden share and the widest opening (a circle's diameter) are of the molecules' van der Waals spheres, seen from straight above. The spacing is the mean distance to the nearest molecule's foot. Charges are Bader's, for each molecule's largest fragment. All but the energies are r²SCAN+rVV10's.", "in_order": [{"molecules": 0, "per_nm2": 0.0, "protons_on_the_face": {"O–H": 6}, "dipole_e_Å": -0.24, "cell's_moment_muB": 3.8, "work_function_eV": 5.54}, {"molecules": 1, "per_nm2": 0.6, "energy_of_adding_eV": {"r²SCAN+rVV10": -1.01, "rev-vdW-DF2": -0.79, "optB88-vdW": -0.96, "RPBE": -0.13}, "bonds_to_the_face": {"O–Ru": {"for_each_molecule": 3.0, "mean_Å": 2.12}}, "heights_Å": [4.3], "spacing_Å": 13.5, "hidden_share": 0.18, "widest_opening_Å": 9.5, "charge_e": -0.45, "protons_on_the_face": {"O–H": 5}, "dipole_e_Å": 0.48, "cell's_moment_muB": 4.6, "work_function_eV": 4.72}, {"molecules": 2, "per_nm2": 1.3, "bonds_to_the_face": {"O–Ru": {"for_each_molecule": 2.5, "mean_Å": 2.11}}, "heights_Å": [2.7, 4.3], "spacing_Å": 5.8, "hidden_share": 0.37, "widest_opening_Å": 6.5, "charge_e": -0.48, "protons_on_the_face": {"O–H": 4}, "dipole_e_Å": 0.8, "cell's_moment_muB": 4.3, "work_function_eV": 4.35}, {"molecules": 3, "per_nm2": 1.9, "bonds_to_the_face": {"O–Ru": {"for_each_molecule": 2.3, "mean_Å": 2.08}}, "heights_Å": [2.6, 4.3, 4.3], "spacing_Å": 4.2, "hidden_share": 0.55, "widest_opening_Å": 6.7, "charge_e": -0.48, "protons_on_the_face": {"O–H": 3}, "dipole_e_Å": 1.21, "cell's_moment_muB": 3.2, "work_function_eV": 3.88}, {"molecules": 4, "per_nm2": 2.5, "is": "the full layer", "bonds_to_the_face": {"O–Ru": {"for_each_molecule": 2.0, "mean_Å": 2.07}}, "hydrogen_bonds": {"the face's O–H to its O": {"for_each_molecule": 0.5, "mean_Å": 1.71}}, "heights_Å": [2.7, 4.3, 4.4, 4.7], "spacing_Å": 4.1, "hidden_share": 0.71, "widest_opening_Å": 3.9, "charge_e": -0.52, "protons_on_the_face": {"O–H": 2}, "dipole_e_Å": 1.15, "cell's_moment_muB": 2.3, "work_function_eV": 3.94}, {"molecules": 5, "per_nm2": 3.2, "is": "one more than the full layer", "bonds_to_the_face": {"O–Ru": {"for_each_molecule": 2.2, "mean_Å": 2.08}}, "heights_Å": [2.7, 2.7, 4.3, 4.4, 5.4], "spacing_Å": 4.0, "hidden_share": 0.82, "widest_opening_Å": 2.9, "charge_e": -0.51, "protons_on_the_face": {"O–H": 1}, "dipole_e_Å": 0.85, "cell's_moment_muB": 1.9, "work_function_eV": 4.29}]}, "full_layer": {"criterion": "By our own criterion the layer is full once further molecules would each gain over 1.2 eV less than the first, on average. That includes 0.5 eV, as its first molecule lies deeper than in the separate calculation on the clean face. The rest is, roughly and within bounds of our own, how much more weakly a molecule could bind and still be taken up and stay at 200 °C.", "molecules": 4, "per_nm2": 2.5, "count_by_each_method_among_the_listed_coverages": {"r²SCAN+rVV10": 4, "rev-vdW-DF2": 4, "optB88-vdW": 4, "RPBE": 4}}, "values": [{"quantity": "the energy of adding the first molecule", "eV": {"r²SCAN+rVV10": -1.01, "rev-vdW-DF2": -0.79, "optB88-vdW": -0.96, "RPBE": -0.13}, "agreement": "The slab's 3 methods with dispersion agree on the sign, and span 0.22 eV, or 22% of r²SCAN+rVV10's value. RPBE, without dispersion, has the same sign as r²SCAN+rVV10."}, {"quantity": "the mean energy of adding a molecule, up to the full layer", "eV": {"r²SCAN+rVV10": -0.49, "rev-vdW-DF2": -0.36, "optB88-vdW": -0.56, "RPBE": 0.54}, "agreement": "The slab's 3 methods with dispersion agree on the sign, and span 0.20 eV, or 41% of r²SCAN+rVV10's value. RPBE, without dispersion, has the opposite sign to r²SCAN+rVV10."}], "notes": ["In optB88-vdW the atoms' moments differ much from r²SCAN+rVV10's in the clean slab, the cell with 1 molecule, the cell with 2 molecules, the cell with 3 molecules, the cell with 4 molecules, the cell with 5 molecules and the layer with a hole.", "In rev-vdW-DF2 the atoms' moments differ much from r²SCAN+rVV10's in the clean slab, the cell with 1 molecule, the cell with 2 molecules, the cell with 3 molecules, the cell with 4 molecules, the cell with 5 molecules and the layer with a hole.", "In RPBE the atoms' moments differ much from r²SCAN+rVV10's in the clean slab, the cell with 1 molecule, the cell with 2 molecules, the cell with 3 molecules, the cell with 4 molecules, the cell with 5 molecules and the layer with a hole."], "structure": {"about": "The full layer as r²SCAN+rVV10 relaxed it, in Å, without the hydrogens on carbon. The vacuum lies along +z.", "cell_in_the_plane": [[13.49, 0.0], [-6.74, 11.68]], "molecules": ["C 12.76 -1.93 15.56; C 12.68 -0.45 15.60; O 12.85 0.16 14.47; C 12.48 0.23 16.79; C 12.42 1.63 16.95; C 12.63 2.21 18.32; O 12.25 2.49 16.04", "C 7.36 5.62 16.79; C 5.99 5.12 16.45; O 5.62 4.95 15.24; C 5.11 4.86 17.52; C 3.72 5.08 17.48; C 2.88 4.62 18.64; O 3.12 5.72 16.57", "C 9.23 3.20 18.40; C 8.78 2.74 17.04; O 9.53 3.11 16.08; C 7.63 1.95 16.95; C 7.14 1.36 15.79; C 5.97 0.44 15.86; O 7.64 1.51 14.62", "C -3.30 8.17 16.26; C -3.67 9.39 15.47; O -3.72 9.34 14.20; C -3.97 10.59 16.12; C -4.06 11.85 15.50; C -4.28 13.08 16.35; O -3.88 12.11 14.28"], "atoms_of_the_face_that_they_are_bonded_to": "Ru -2.89 8.15 12.74; Ru -4.01 11.50 12.28; Ru 9.17 2.74 14.12; Ru 6.37 11.33 12.30; Ru 5.76 6.02 13.48; Ru 12.07 2.00 14.07"}, "notes_on_the_results": {"doubts": ["Its first molecule's energy is -1.01 eV in r²SCAN+rVV10, where the separate calculation of its reactions on the clean face gave -0.36, at another site or in another pose or cell."]}, "run_times": ["search for a layer's packing with the learned potential PET-MAD and D3(BJ), 5 runs (146 to 202 atoms): 334 to 719 s each on 32 vCPUs (AMD EPYC, Intel Xeon).", "r²SCAN+rVV10 relaxation, with the learned potential PET-MAD choosing the steps, 4 runs (132 to 180 atoms): 682 to 4,412 s each on 16 vCPUs (AMD EPYC, Intel Xeon).", "r²SCAN+rVV10 single point, with a search for lower electronic states, 8 runs (132 to 192 atoms): 804 to 5,008 s each on 16 vCPUs (AMD EPYC, Intel Xeon).", "anneals by molecular dynamics, and relaxations with a learned potential, and not DFT, 5 runs (144 to 192 atoms): 133 to 171 s each on one shared H100.", "r²SCAN+rVV10 start of a relaxation, with the learned potential PET-MAD choosing the steps, 11 runs (144 to 168 atoms): 914 to 4,660 s each on 16 vCPUs (AMD EPYC, Intel Xeon).", "a run of the DFT code that needed more memory, 15 runs (168 to 192 atoms): 982 to 8,992 s each on 16 vCPUs (AMD EPYC, Intel Xeon).", "r²SCAN+rVV10 start of a relaxation, with the learned potential PET-MAD choosing the steps, 14 runs (168 to 192 atoms): 992 to 5,535 s each on 32 vCPUs (AMD EPYC, Intel Xeon).", "r²SCAN+rVV10 relaxation of a molecule in the DFT code, with the learned potential PET-MAD choosing the steps, 2 runs (3 to 15 atoms): 26 to 35 s each on 8 vCPUs (AMD EPYC).", "r²SCAN+rVV10 single point of a molecule in the DFT code, with a search for lower electronic states, 2 runs (3 to 15 atoms): 12 to 32 s each on 8 vCPUs (AMD EPYC).", "search for a layer's weakest molecule with the learned potential PET-MAD and D3(BJ) (188 atoms): 134 s on 16 vCPUs (AMD EPYC).", "r²SCAN+rVV10 relaxation, with the learned potential PET-MAD choosing the steps (168 atoms): 3,654 s on 32 vCPUs (Intel Xeon).", "rev-vdW-DF2 single point, with a search for lower electronic states, 6 runs (132 to 192 atoms): 451 to 1,242 s each on 16 vCPUs (AMD EPYC, Intel Xeon).", "optB88-vdW single point, with a search for lower electronic states, 6 runs (132 to 192 atoms): 469 to 889 s each on 16 vCPUs (AMD EPYC, Intel Xeon).", "RPBE single point, with a search for lower electronic states, 6 runs (132 to 192 atoms): 531 to 2,303 s each on 16 vCPUs (AMD EPYC, Intel Xeon).", "rev-vdW-DF2 single point of a molecule in the DFT code, with a search for lower electronic states, 2 runs (3 to 15 atoms): 20 to 53 s each on 8 vCPUs (AMD EPYC, Intel Xeon).", "optB88-vdW single point of a molecule in the DFT code, with a search for lower electronic states, 2 runs (3 to 15 atoms): 18 to 54 s each on 8 vCPUs (AMD EPYC, Intel Xeon).", "RPBE single point of a molecule in the DFT code, with a search for lower electronic states, 2 runs (3 to 15 atoms): 12 to 39 s each on 8 vCPUs (AMD EPYC, Intel Xeon)."]}